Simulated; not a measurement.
{"formula": "LiTl2AgTe2", "space_group": "Ibam", "property": "refractive index and optical absorption", "method": {"name": "r²SCAN+rVV10 by independent particles, moved to HSE06's gap, without excitons, local fields, phonons or spin–orbit coupling", "program": "dft", "known_error": "In our tests on 54 crystals with direct gaps over 1.2 eV, it missed the refractive index measured below the gap by 3% on average, while Abbe numbers were about a quarter too high, and absorption near the edge was often only half the measured."}, "notes": ["If p, d or f levels of Tl and Te form a band edge, spin–orbit coupling mixes them, which can brighten a weak or forbidden transition, though not one that parity forbids.", "The onsets share the error of HSE06's gap. In our tests on 56 compounds of Tl, Pb or Bi, HSE06 without spin–orbit coupling missed the measured gap by 0.5 eV on average, and was usually too wide.", "Coordinates of k are in the reciprocal axes of the conventional cell.", "The remaining notes are on the crystal's structure and ground state.", "r²SCAN+rVV10 puts Cu's and Ag's filled d levels too high, so such a compound's gap is typically 0.6 to 1.1 eV too narrow, and can close.", "With spin–orbit coupling a gap in r²SCAN+rVV10 is usually too narrow, so it needn't be nearer the real one than the gap without."], "caution": "Some of these results are doubtful; see the notes after them.", "values": {"refractive_index_at_long_wavelengths": 3.29, "electronic_permittivity": 10.8, "refractive_index_at_589_nm": 4.41, "refractive_index_at_589_nm_by_polarisation": {"along a": 4.55, "along b": 4.19, "along c": 4.48}, "birefringence_at_long_wavelengths": 0.121, "birefringence_at_589_nm": 0.356, "abbe_number": null, "onset_of_direct_absorption_at_1_per_μm_eV": 1.8, "onset_above_band_gap_eV": 0.69, "onset_of_direct_absorption_at_10_per_μm_eV": 2.02, "direct_absorption_at_589_nm_per_μm": 15, "efficiency_of_an_ideal_solar_cell_0.5_μm_thick_by_direct_absorption_percent": 16.0}, "structure": {"cell": {"a": 6.598, "b": 15.728, "c": 6.585}, "sites": [["Li", "4a", 0, 0, 0.25], ["Tl", "8j", 0.2333, 0.3289, 0], ["Ag", "4b", 0.5, 0, 0.25], ["Te", "8j", 0.2386, 0.1047, 0]], "relaxed_in": "r²SCAN+rVV10", "starting_structure": "a calculated one from the Alexandria database"}, "ground_state": {"method": "r²SCAN+rVV10", "program": "dft", "energy_above_hull_meV_per_atom": 21, "magnetic_order": "none"}, "notes_on_the_results": {"notes": ["Every transition is moved up by 0.22 eV, which makes the least direct gap 1.21 eV, as in HSE06. The band gap in HSE06 is 1.11 eV, and without phonons nothing is absorbed between the two.", "The transition across r²SCAN+rVV10's least direct gap, at a point near k = (0, 0, 0.33), is forbidden or nearly so: its Kane energy 2|p|²/m is under 0.01 eV. The first transition at that point whose mean Kane energy is 1 eV or more lies 1.58 eV higher.", "Direct absorption that is under 1 per μm, but can still matter in a thick piece, begins at the least direct gap of 1.21 eV.", "The polarisations' onsets lie close together: their spread, from where one reaches 1 per μm to where all do, is 0.08 eV.", "Up to 8 eV, the mean ε₂, smoothed by 0.1 eV, has peaks of 17 at 3.0 eV and 17 at 3.6 eV.", "Light of 589 nm lies above the direct gap, so the index there is the real part of a complex one, which we haven't tested and which can change fast with the wavelength. The mean index rises by 0.0483 from 656 to 486 nm, for an Abbe number of 70.5, which doesn't count, since the crystal absorbs at or near those wavelengths.", "Sunlight (AM1.5G) offers 44.0 mA/cm² above the band gap of 1.11 eV, of which a film 500 nm thick on a mirror, with no reflection at its front, absorbs 21.7 by direct transitions. With only the radiative loss of a perfect absorber with that gap, a film's efficiency would be 16.0%.", "Spin–orbit coupling, which is left out, narrows the least direct gap by 0.14 eV, and may move the onsets by as much."]}, "run_times": {"this_property": ["HSE06 single point with band energies (12 atoms, 48 k-points, bands at 9 k-points): 46 s on 16 vCPUs (Intel Xeon).", "HSE06 single point (12 atoms, 48 k-points): 33 s on 16 vCPUs (Intel Xeon).", "r²SCAN+rVV10 single point with independent-particle optics (12 atoms, 120 k-points, 60-point k-mesh for the optics, 141 bands, k·p interpolation between the k-points): 80 s on 4 vCPUs (Intel Xeon).", "r²SCAN+rVV10 single point with independent-particle optics (12 atoms, 120 k-points, 1 k-point for the optics, 20 empty bands): 43 s on 4 vCPUs (Intel Xeon).", "Together these used 29 vCPU-minutes."]}}